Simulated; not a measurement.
{"formula": "VMoPd4", "space_group": "P4/mmm", "property": "plasma frequency and Fermi velocity", "method": {"name": "r²SCAN", "program": "The DFT code and BoltzTraP2 26.3.1", "known_error": "In our tests on 28 metals, its plasma frequencies missed the measured ones by 13% in the median and were mostly too high, most of all in the magnets Fe and FeSn, at 1.7 and 2.6 times the measured."}, "notes": ["BoltzTraP2 interpolated the bands from 10008 irreducible k-points. The sums over the Fermi surface are at 300 K, without spin–orbit coupling, averaged over magnetic domains. The plasma frequency is Drude's, unscreened. All electrons are taken to have one mean free path λ, which isn't calculated. Correlations that make electrons heavier are left out.", "These are the figures of the magnetic order that is given, and can change much with that order.", "The remaining notes are on the crystal's structure and ground state.", "r²SCAN can give a metal moments that are too large, or that the real one lacks, and can choose the wrong order."], "caution": "The crystal's structure or ground state is in some doubt; see the notes after the results.", "values": {"plasma_frequency_eV": 4.69, "rms_fermi_velocity_1e5_m_per_s": 4.51, "resistivity_times_mean_free_path_1e-16_ohm_m2": 11.2, "lowest_plasma_frequency_eV": 2.81, "highest_plasma_frequency_eV": 5.39, "resistivity_times_mean_free_path_along_best_axis_1e-16_ohm_m2": 8.62, "resistivity_times_mean_free_path_along_worst_axis_1e-16_ohm_m2": 28.4}, "structure": {"cell": {"a": 2.75, "c": 11.709}, "sites": [["V", "1a", 0, 0, 0], ["Mo", "1d", 0.5, 0.5, 0.5], ["Pd", "2g", 0, 0, 0.3348], ["Pd", "2h", 0.5, 0.5, 0.1572]], "relaxed_in": "r²SCAN", "starting_structure": "a calculated one from the Alexandria database"}, "ground_state": {"method": "r²SCAN", "program": "dft", "energy_above_hull_meV_per_atom": 23, "magnetic_order": "antiferromagnetic"}, "notes_on_the_results": {"notes": ["The plasma frequency is 5.39 eV in the ab plane and 2.81 along c, with a root mean square of 4.69. On their own k-mesh, these sums have 0.61 states per eV and atom at the Fermi level.", "The resistivity times λ is 8.62 × 10⁻¹⁶ Ω m² in the ab plane and 28.4 along c, with a harmonic mean of 11.2.", "The remaining notes are on the crystal's structure and ground state.", "In its magnetic order, a distortion strains the crystal by up to 0.3%, which is averaged out in the structure that is given."]}, "run_times": {"this_property": ["r²SCAN single point with band energies, 50 runs (12 atoms, 800 k-points, spin-polarised): from 35 s (bands at 94 k-points) to 1.8 min (bands at 320 k-points) on 16 vCPUs (AMD EPYC), summing to 43 min.", "BoltzTraP2, band interpolation and Boltzmann transport, 4 runs (12 atoms): from 7 s (30 bands, 94 irreducible k-points) to 23 s (30 bands, 1,318 irreducible k-points) on 4 vCPUs (AMD EPYC), summing to 54 s.", "BoltzTraP2, band interpolation and Boltzmann transport, 2 runs (12 atoms, 30 bands): 68 s (3,793 irreducible k-points) and 9.4 min (10,008 irreducible k-points) on 32 vCPUs (AMD EPYC).", "Together these used 17 vCPU-hours."]}}